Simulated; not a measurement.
{"material": "amorphous Ba₀.₈Ga₀.₂O₀.₉₄N₀.₁ on GaN", "family": "amorphous insulators on GaN and silicon carbide", "design": {"channel": "GaN", "host": "Ba", "guest": "Ga", "share": 0.2, "nitrogen": 0.1}, "what": "one periodic stack of amorphous Ba₀.₈Ga₀.₂O₀.₉₄N₀.₁ and GaN(0001), with two interfaces", "formula": "Ba40Ga130H18N126O55", "method": "Quenched from the melt with the learned potential PET-MAD, and partly relaxed in r²SCAN with the channel's inner planes held. The barriers use this stack's line-up, HSE06 edges for the channel, and dielectric-dependent PBE0 edges for the vibrating glass. The channel is two mirrored halves, whose backs are capped with hydrogen and face each other across a gap.", "check_against_measurements": {"summary": "Barriers for holes were compared with 18 photoemission values from three groups, mostly of simple oxides on GaN. A change of insulator within one group's values was 0.63 eV off, against 1.03 eV for predicting no change, but among the metal oxides alone it was hardly better than predicting no change. Barriers for electrons failed the same check (1.6 eV off, no better than no change), and oxynitrides, the interface's own dipole and the other properties are unchecked.", "properties": {"barrier for holes": {"bar": "missed, with an error in a change of 0.63 eV, where 0.5 was allowed and predicting no change gives 1.03", "least_change_taken_as_resolved": "0.65 eV"}}, "failed": {"barrier for electrons": "an error in a change of 1.63 eV, against a bar of 0.50 and 1.60 for predicting no change"}}, "known_limit": "Against 12 measured cases on GaN and SiC, ten of this method's conduction edges were within about 0.8 eV, as often high as low. MgO's was about 3 eV too low, and that of an oxide of Al and Ti 1.5 eV too high. So a change in the barrier for electrons between insulators was no better than predicting none.", "caveats": ["By our own rule, a cell is partly crystallised if its cations' strongest Bragg peak is over half a perfect crystal's. Glassy ones have 0.15 to 0.4 of it, and some lie between.", "The hybrid's gaps of these glasses can miss those of real films by about 2 eV either way. Silica's is 9.9 eV against a measured 8.9 (Afanas'ev and Stesmans, 2000), and MgO's barriers on GaN are 2.3 eV for holes and 0.1 for electrons, against a measured 1.2 and 2.8 (Supardan and colleagues, 2019)."], "quench_ps": 13.8, "partly_crystallised": false, "strongest_bragg_peak_of_the_cations": 0.271, "barriers_ev": {"electrons": 0.011, "holes": -0.219}, "r2scan_gap_at_one_k_point_ev": 0.085, "largest_force_left_ev_angstrom": 0.315, "structure_from_learned_potential": {"lattice_angstrom": [[9.567, 5.524, 0.0], [-9.567, 5.524, 0.0], [0.0, 0.0, 53.515]], "sites_fractional": [["Ga", 0.9886, 0.4893, 0.526], ["Ga", 0.1656, 0.8271, 0.528], ["Ga", 0.9998, 0.9993, 0.5263], ["Ga", 0.1617, 0.3354, 0.5257], ["Ga", 0.3433, 0.6746, 0.525], ["Ga", 0.3336, 0.1703, 0.5171], ["Ga", 0.4983, 0.5083, 0.5168], ["Ga", 0.6673, 0.8607, 0.5242], ["Ga", 0.5038, 0.0053, 0.5143], ["Ga", 0.6577, 0.3305, 0.5257], ["Ga", 0.8307, 0.6674, 0.5272], ["Ga", 0.8188, 0.1487, 0.5222], ["N", 0.1653, 0.661, 0.5145], ["N", 0.3315, 0.0005, 0.5127], ["N", 0.1659, 0.169, 0.5129], ["N", 0.3281, 0.5012, 0.5118], ["N", 0.4986, 0.8373, 0.5093], ["N", 0.4987, 0.3399, 0.5109], ["N", 0.6656, 0.6798, 0.5145], ["N", 0.8416, 0.9981, 0.5099], ["N", 0.6678, 0.1745, 0.5102], ["N", 0.8246, 0.4984, 0.5135], ["N", 0.0019, 0.8316, 0.5143], ["N", 0.9901, 0.3232, 0.5129], ["Ga", 0.1658, 0.6655, 0.4771], ["Ga", 0.3298, 0.9974, 0.4742], ["Ga", 0.1629, 0.1666, 0.4755], ["Ga", 0.33, 0.4997, 0.475], ["Ga", 0.4999, 0.8304, 0.4736], ["Ga", 0.5022, 0.3344, 0.4738], ["Ga", 0.6705, 0.6714, 0.4758], ["Ga", 0.835, 0.9998, 0.4746], ["Ga", 0.6704, 0.1709, 0.4739], ["Ga", 0.8332, 0.5006, 0.4767], ["Ga", 0.0002, 0.8332, 0.4772], ["Ga", 0.9988, 0.3327, 0.4762], ["N", 0.0, 0.5, 0.4638], ["N", 0.1667, 0.8333, 0.4638], ["N", 0.0, 0.0, 0.4638], ["N", 0.1667, 0.3333, 0.4638], ["N", 0.3333, 0.6667, 0.4638], ["N", 0.3333, 0.1667, 0.4638], ["N", 0.5, 0.5, 0.4638], ["N", 0.6667, 0.8333, 0.4638], ["N", 0.5, 0.0, 0.4638], ["N", 0.6667, 0.3333, 0.4638], ["N", 0.8333, 0.6667, 0.4638], ["N", 0.8333, 0.1667, 0.4638], ["Ga", 0.0, 0.5, 0.4272], ["Ga", 0.1667, 0.8333, 0.4272], ["Ga", 0.0, 0.0, 0.4272], ["Ga", 0.1667, 0.3333, 0.4272], ["Ga", 0.3333, 0.6667, 0.4272], ["Ga", 0.3333, 0.1667, 0.4272], ["Ga", 0.5, 0.5, 0.4272], ["Ga", 0.6667, 0.8333, 0.4272], ["Ga", 0.5, 0.0, 0.4272], ["Ga", 0.6667, 0.3333, 0.4272], ["Ga", 0.8333, 0.6667, 0.4272], ["Ga", 0.8333, 0.1667, 0.4272], ["N", 0.1667, 0.6667, 0.4153], ["N", 0.3333, 1.0, 0.4153], ["N", 0.1667, 0.1667, 0.4153], ["N", 0.3333, 0.5, 0.4153], ["N", 0.5, 0.8333, 0.4153], ["N", 0.5, 0.3333, 0.4153], ["N", 0.6667, 0.6667, 0.4153], ["N", 0.8333, 1.0, 0.4153], ["N", 0.6667, 0.1667, 0.4153], ["N", 0.8333, 0.5, 0.4153], ["N", 0.0, 0.8333, 0.4153], ["N", 1.0, 0.3333, 0.4153], ["Ga", 0.1667, 0.6667, 0.3787], ["Ga", 0.3333, 1.0, 0.3787], ["Ga", 0.1667, 0.1667, 0.3787], ["Ga", 0.3333, 0.5, 0.3787], ["Ga", 0.5, 0.8333, 0.3787], ["Ga", 0.5, 0.3333, 0.3787], ["Ga", 0.6667, 0.6667, 0.3787], ["Ga", 0.8333, 1.0, 0.3787], ["Ga", 0.6667, 0.1667, 0.3787], ["Ga", 0.8333, 0.5, 0.3787], ["Ga", 0.0, 0.8333, 0.3787], ["Ga", 1.0, 0.3333, 0.3787], ["N", 0.0, 0.5, 0.3667], ["N", 0.1667, 0.8333, 0.3667], ["N", 0.0, 0.0, 0.3667], ["N", 0.1667, 0.3333, 0.3667], ["N", 0.3333, 0.6667, 0.3667], ["N", 0.3333, 0.1667, 0.3667], ["N", 0.5, 0.5, 0.3667], ["N", 0.6667, 0.8333, 0.3667], ["N", 0.5, 0.0, 0.3667], ["N", 0.6667, 0.3333, 0.3667], ["N", 0.8333, 0.6667, 0.3667], ["N", 0.8333, 0.1667, 0.3667], ["Ga", 0.0, 0.5, 0.3302], ["Ga", 0.1667, 0.8333, 0.3302], ["Ga", 0.0, 0.0, 0.3302], ["Ga", 0.1667, 0.3333, 0.3302], ["Ga", 0.3333, 0.6667, 0.3302], ["Ga", 0.3333, 0.1667, 0.3302], ["Ga", 0.5, 0.5, 0.3302], ["Ga", 0.6667, 0.8333, 0.3302], ["Ga", 0.5, 0.0, 0.3302], ["Ga", 0.6667, 0.3333, 0.3302], ["Ga", 0.8333, 0.6667, 0.3302], ["Ga", 0.8333, 0.1667, 0.3302], ["N", 0.1667, 0.6667, 0.3182], ["N", 0.3333, 1.0, 0.3182], ["N", 0.1667, 0.1667, 0.3182], ["N", 0.3333, 0.5, 0.3182], ["N", 0.5, 0.8333, 0.3182], ["N", 0.5, 0.3333, 0.3182], ["N", 0.6667, 0.6667, 0.3182], ["N", 0.8333, 1.0, 0.3182], ["N", 0.6667, 0.1667, 0.3182], ["N", 0.8333, 0.5, 0.3182], ["N", 0.0, 0.8333, 0.3182], ["N", 1.0, 0.3333, 0.3182], ["H", 0.3333, 1.0, 0.2991], ["H", 0.1667, 0.1667, 0.2991], ["H", 0.3333, 0.5, 0.2991], ["H", 0.5, 0.8333, 0.2991], ["H", 0.6667, 0.6667, 0.2991], ["H", 0.6667, 0.1667, 0.2991], ["H", 0.8333, 0.5, 0.2991], ["H", 0.0, 0.8333, 0.2991], ["H", 1.0, 0.3333, 0.2991], ["Ga", 0.0008, 0.5093, 0.9991], ["Ga", 0.1843, 0.8391, 0.9994], ["Ga", 0.0173, 0.0012, 0.9938], ["Ga", 0.1662, 0.3372, 0.9979], ["Ga", 0.3365, 0.6643, 0.0097], ["Ga", 0.3393, 0.1764, 0.0007], ["Ga", 0.5096, 0.5039, 0.9976], ["Ga", 0.6621, 0.833, 0.9962], ["Ga", 0.47, 0.9839, 0.9996], ["Ga", 0.6685, 0.3281, 0.0001], ["Ga", 0.8331, 0.6672, 0.0098], ["Ga", 0.8305, 0.1601, 0.0067], ["N", 0.1686, 0.666, 0.0129], ["N", 0.33, 0.0102, 0.0149], ["N", 0.1673, 0.1718, 0.0103], ["N", 0.3385, 0.4971, 0.0115], ["N", 0.5017, 0.8367, 0.0121], ["N", 0.5081, 0.3398, 0.0118], ["N", 0.6671, 0.6736, 0.0119], ["N", 0.8385, 0.9944, 0.0084], ["N", 0.6566, 0.1533, 0.0106], ["N", 0.8316, 0.4969, 0.0126], ["N", 0.0081, 0.8316, 0.0106], ["N", 0.9959, 0.3358, 0.0108], ["Ga", 0.1643, 0.6671, 0.0499], ["Ga", 0.3333, 0.0019, 0.05], ["Ga", 0.1667, 0.1667, 0.0475], ["Ga", 0.3338, 0.4959, 0.0493], ["Ga", 0.5035, 0.8373, 0.0496], ["Ga", 0.5004, 0.3338, 0.0484], ["Ga", 0.6628, 0.6669, 0.0493], ["Ga", 0.8347, 0.9964, 0.048], ["Ga", 0.6633, 0.1651, 0.049], ["Ga", 0.833, 0.4967, 0.0498], ["Ga", 0.005, 0.8375, 0.0488], ["Ga", 0.002, 0.3356, 0.0488], ["N", 0.0, 0.5, 0.0605], ["N", 0.1667, 0.8333, 0.0605], ["N", 0.0, 0.0, 0.0605], ["N", 0.1667, 0.3333, 0.0605], ["N", 0.3333, 0.6667, 0.0605], ["N", 0.3333, 0.1667, 0.0605], ["N", 0.5, 0.5, 0.0605], ["N", 0.6667, 0.8333, 0.0605], ["N", 0.5, 0.0, 0.0605], ["N", 0.6667, 0.3333, 0.0605], ["N", 0.8333, 0.6667, 0.0605], ["N", 0.8333, 0.1667, 0.0605], ["Ga", 0.0, 0.5, 0.0971], ["Ga", 0.1667, 0.8333, 0.0971], ["Ga", 0.0, 0.0, 0.0971], ["Ga", 0.1667, 0.3333, 0.0971], ["Ga", 0.3333, 0.6667, 0.0971], ["Ga", 0.3333, 0.1667, 0.0971], ["Ga", 0.5, 0.5, 0.0971], ["Ga", 0.6667, 0.8333, 0.0971], ["Ga", 0.5, 0.0, 0.0971], ["Ga", 0.6667, 0.3333, 0.0971], ["Ga", 0.8333, 0.6667, 0.0971], ["Ga", 0.8333, 0.1667, 0.0971], ["N", 0.1667, 0.6667, 0.109], ["N", 0.3333, 1.0, 0.109], ["N", 0.1667, 0.1667, 0.109], ["N", 0.3333, 0.5, 0.109], ["N", 0.5, 0.8333, 0.109], ["N", 0.5, 0.3333, 0.109], ["N", 0.6667, 0.6667, 0.109], ["N", 0.8333, 1.0, 0.109], ["N", 0.6667, 0.1667, 0.109], ["N", 0.8333, 0.5, 0.109], ["N", 0.0, 0.8333, 0.109], ["N", 1.0, 0.3333, 0.109], ["Ga", 0.1667, 0.6667, 0.1456], ["Ga", 0.3333, 1.0, 0.1456], ["Ga", 0.1667, 0.1667, 0.1456], ["Ga", 0.3333, 0.5, 0.1456], ["Ga", 0.5, 0.8333, 0.1456], ["Ga", 0.5, 0.3333, 0.1456], ["Ga", 0.6667, 0.6667, 0.1456], ["Ga", 0.8333, 1.0, 0.1456], ["Ga", 0.6667, 0.1667, 0.1456], ["Ga", 0.8333, 0.5, 0.1456], ["Ga", 0.0, 0.8333, 0.1456], ["Ga", 1.0, 0.3333, 0.1456], ["N", 0.0, 0.5, 0.1576], ["N", 0.1667, 0.8333, 0.1576], ["N", 0.0, 0.0, 0.1576], ["N", 0.1667, 0.3333, 0.1576], ["N", 0.3333, 0.6667, 0.1576], ["N", 0.3333, 0.1667, 0.1576], ["N", 0.5, 0.5, 0.1576], ["N", 0.6667, 0.8333, 0.1576], ["N", 0.5, 0.0, 0.1576], ["N", 0.6667, 0.3333, 0.1576], ["N", 0.8333, 0.6667, 0.1576], ["N", 0.8333, 0.1667, 0.1576], ["Ga", 0.0, 0.5, 0.1941], ["Ga", 0.1667, 0.8333, 0.1941], ["Ga", 0.0, 0.0, 0.1941], ["Ga", 0.1667, 0.3333, 0.1941], ["Ga", 0.3333, 0.6667, 0.1941], ["Ga", 0.3333, 0.1667, 0.1941], ["Ga", 0.5, 0.5, 0.1941], ["Ga", 0.6667, 0.8333, 0.1941], ["Ga", 0.5, 0.0, 0.1941], ["Ga", 0.6667, 0.3333, 0.1941], ["Ga", 0.8333, 0.6667, 0.1941], ["Ga", 0.8333, 0.1667, 0.1941], ["N", 0.1667, 0.6667, 0.2061], ["N", 0.3333, 1.0, 0.2061], ["N", 0.1667, 0.1667, 0.2061], ["N", 0.3333, 0.5, 0.2061], ["N", 0.5, 0.8333, 0.2061], ["N", 0.5, 0.3333, 0.2061], ["N", 0.6667, 0.6667, 0.2061], ["N", 0.8333, 1.0, 0.2061], ["N", 0.6667, 0.1667, 0.2061], ["N", 0.8333, 0.5, 0.2061], ["N", 0.0, 0.8333, 0.2061], ["N", 1.0, 0.3333, 0.2061], ["H", 0.3333, 1.0, 0.2251], ["H", 0.1667, 0.1667, 0.2251], ["H", 0.3333, 0.5, 0.2251], ["H", 0.5, 0.8333, 0.2251], ["H", 0.6667, 0.6667, 0.2251], ["H", 0.6667, 0.1667, 0.2251], ["H", 0.8333, 0.5, 0.2251], ["H", 0.0, 0.8333, 0.2251], ["H", 1.0, 0.3333, 0.2251], ["Ba", 0.0025, 0.9368, 0.769], ["Ba", 0.5326, 0.4365, 0.7048], ["O", 0.7037, 0.0128, 0.5486], ["O", 0.6729, 0.3835, 0.8528], ["O", 0.1602, 0.3724, 0.9646], ["O", 0.0822, 0.1525, 0.6192], ["O", 0.8839, 0.0473, 0.8626], ["O", 0.9969, 0.0186, 0.5599], ["Ba", 0.9349, 0.1937, 0.5819], ["Ga", 0.2052, 0.2847, 0.6977], ["N", 0.5629, 0.6712, 0.8525], ["Ba", 0.2082, 0.7485, 0.761], ["O", 0.5, 0.2879, 0.8029], ["Ba", 0.5308, 0.0641, 0.9394], ["N", 0.5021, 0.7338, 0.845], ["N", 0.3112, 0.889, 0.9697], ["Ba", 0.6205, 0.5648, 0.8086], ["O", 0.7327, 0.5585, 0.7532], ["O", 0.0617, 0.4255, 0.8426], ["Ga", 0.6408, 0.2232, 0.6784], ["N", 0.5454, 0.5112, 0.9628], ["Ba", 0.6649, 0.8731, 0.8913], ["Ba", 0.0515, 0.6438, 0.8315], ["Ba", 0.8971, 0.1679, 0.7149], ["O", 0.5755, 0.7725, 0.7923], ["O", 0.7419, 0.1212, 0.7556], ["O", 0.067, 0.1025, 0.6869], ["Ba", 0.4387, 0.1307, 0.8804], ["O", 0.3773, 0.8406, 0.7239], ["O", 0.6088, 0.3285, 0.6506], ["Ba", 0.2595, 0.5183, 0.8806], ["O", 0.5334, 0.3098, 0.9191], ["O", 0.7973, 0.4401, 0.8005], ["Ga", 0.5423, 0.1675, 0.6303], ["O", 0.6619, 0.146, 0.8202], ["O", 0.2851, 0.7411, 0.8064], ["O", 0.626, 0.0734, 0.8975], ["O", 0.2824, 0.2907, 0.8799], ["Ba", 0.9283, 0.2982, 0.7874], ["Ba", 0.4755, 0.0158, 0.5746], ["Ba", 0.8976, 0.7108, 0.9502], ["O", 0.2003, 0.8417, 0.5616], ["N", 0.8223, 0.2545, 0.6766], ["Ba", 0.6206, 0.7066, 0.5806], ["O", 0.5803, 0.2675, 0.5565], ["Ba", 0.2652, 0.0074, 0.7166], ["O", 0.5457, 0.2202, 0.7072], ["O", 0.0068, 0.5489, 0.9652], ["O", 0.4388, 0.6235, 0.9177], ["O", 0.4288, 0.7146, 0.5558], ["Ba", 0.5988, 0.2284, 0.7559], ["Ba", 0.1767, 0.2787, 0.8341], ["O", 0.9761, 0.4976, 0.7568], ["Ba", 0.8661, 0.8396, 0.6769], ["Ba", 0.8575, 0.2707, 0.8731], ["O", 0.2921, 0.268, 0.7258], ["Ba", 0.3021, 0.2875, 0.7727], ["O", 0.3546, 0.4908, 0.8053], ["Ga", 0.8339, 0.6968, 0.7283], ["O", 0.2774, 0.0303, 0.7655], ["O", 0.7302, 0.7087, 0.9188], ["Ba", 0.904, 0.5473, 0.6481], ["O", 0.7953, 0.6056, 0.6973], ["O", 0.6271, 0.7985, 0.6621], ["Ba", 0.9212, 0.3123, 0.9464], ["Ga", 0.231, 0.9964, 0.9534], ["Ba", 0.7437, 0.9757, 0.8226], ["O", 0.0082, 0.4515, 0.6162], ["Ba", 0.7412, 0.0424, 0.6448], ["O", 0.8059, 0.658, 0.561], ["O", 0.9595, 0.4515, 0.5592], ["O", 0.3737, 0.1888, 0.9654], ["Ba", 0.012, 0.851, 0.589], ["O", 0.4311, 0.5124, 0.6027], ["Ba", 0.2533, 0.2769, 0.9309], ["O", 0.0576, 0.1613, 0.7921], ["O", 0.1719, 0.3539, 0.5593], ["Ga", 0.4062, 0.6758, 0.8105], ["O", 0.1275, 0.7422, 0.6719], ["O", 0.9766, 0.727, 0.7915], ["Ba", 0.5942, 0.8601, 0.7472], ["O", 0.6138, 0.8134, 0.9624], ["Ba", 0.0879, 0.3471, 0.6489], ["Ba", 0.0105, 0.5511, 0.7075], ["Ga", 0.8757, 0.5646, 0.7735], ["O", 0.6644, 0.1463, 0.6092], ["O", 0.2704, 0.0145, 0.9192], ["Ga", 0.5478, 0.3524, 0.9523], ["O", 0.0251, 0.7794, 0.733], ["Ba", 0.2323, 0.102, 0.6498], ["O", 0.8096, 0.6704, 0.6213], ["O", 0.3312, 0.3536, 0.6707], ["Ga", 0.5801, 0.6617, 0.9415], ["O", 0.212, 0.9667, 0.8499], ["N", 0.0545, 0.9789, 0.96], ["Ba", 0.1959, 0.5772, 0.5825], ["O", 0.0578, 0.403, 0.909], ["O", 0.5105, 0.0529, 0.659], ["O", 0.6797, 0.3122, 0.9653], ["O", 0.3852, 0.1176, 0.6115], ["Ba", 0.7761, 0.4351, 0.5877], ["Ba", 0.3814, 0.7983, 0.6781], ["Ba", 0.2595, 0.6343, 0.9491], ["O", 0.1214, 0.3915, 0.7008], ["Ba", 0.5927, 0.5001, 0.8866], ["O", 0.7947, 0.8411, 0.7265], ["Ba", 0.3609, 0.011, 0.8124], ["Ba", 0.3083, 0.2726, 0.5858], ["Ga", 0.6549, 0.3085, 0.8216], ["Ba", 0.5545, 0.549, 0.6424], ["Ba", 0.0807, 0.0095, 0.8818]]}, "structure_after_r2scan": {"lattice_angstrom": [[9.567, 5.524, 0.0], [-9.567, 5.524, 0.0], [0.0, 0.0, 53.515]], "sites_fractional": [["Ga", 0.9888, 0.4911, 0.5266], ["Ga", 0.1674, 0.8305, 0.5283], ["Ga", 0.0007, 0.0003, 0.5267], ["Ga", 0.165, 0.3387, 0.5264], ["Ga", 0.3426, 0.6732, 0.5256], ["Ga", 0.3379, 0.1698, 0.517], ["Ga", 0.4945, 0.5005, 0.5284], ["Ga", 0.6713, 0.858, 0.5227], ["Ga", 0.5095, 0.0042, 0.5172], ["Ga", 0.6526, 0.3279, 0.5254], ["Ga", 0.8282, 0.6675, 0.5269], ["Ga", 0.8191, 0.151, 0.5225], ["N", 0.1645, 0.6631, 0.5149], ["N", 0.3352, 0.999, 0.513], ["N", 0.1683, 0.1686, 0.5136], ["N", 0.3291, 0.5021, 0.5126], ["N", 0.4992, 0.8353, 0.5095], ["N", 0.4991, 0.3391, 0.5106], ["N", 0.6659, 0.6797, 0.5144], ["N", 0.8448, 0.0033, 0.5099], ["N", 0.6685, 0.1747, 0.5102], ["N", 0.8242, 0.4975, 0.5139], ["N", 0.0029, 0.8331, 0.5145], ["N", 0.9912, 0.3249, 0.5136], ["Ga", 0.1663, 0.6655, 0.4775], ["Ga", 0.3312, 0.9974, 0.4748], ["Ga", 0.1635, 0.1672, 0.476], ["Ga", 0.3334, 0.5002, 0.4766], ["Ga", 0.4995, 0.8309, 0.474], ["Ga", 0.5027, 0.3373, 0.4748], ["Ga", 0.6661, 0.6677, 0.4772], ["Ga", 0.8351, 0.9997, 0.4747], ["Ga", 0.6693, 0.1702, 0.4743], ["Ga", 0.8325, 0.5004, 0.4771], ["Ga", 0.9994, 0.8325, 0.4774], ["Ga", 0.9994, 0.333, 0.4767], ["N", 0.0, 0.5, 0.4638], ["N", 0.1667, 0.8333, 0.4638], ["N", 0.0, 0.0, 0.4638], ["N", 0.1667, 0.3333, 0.4638], ["N", 0.3333, 0.6667, 0.4638], ["N", 0.3333, 0.1667, 0.4638], ["N", 0.5, 0.5, 0.4638], ["N", 0.6667, 0.8333, 0.4638], ["N", 0.5, 0.0, 0.4638], ["N", 0.6667, 0.3333, 0.4638], ["N", 0.8333, 0.6667, 0.4638], ["N", 0.8333, 0.1667, 0.4638], ["Ga", 0.0, 0.5, 0.4272], ["Ga", 0.1667, 0.8333, 0.4272], ["Ga", 0.0, 0.0, 0.4272], ["Ga", 0.1667, 0.3333, 0.4272], ["Ga", 0.3333, 0.6667, 0.4272], ["Ga", 0.3333, 0.1667, 0.4272], ["Ga", 0.5, 0.5, 0.4272], ["Ga", 0.6667, 0.8333, 0.4272], ["Ga", 0.5, 0.0, 0.4272], ["Ga", 0.6667, 0.3333, 0.4272], ["Ga", 0.8333, 0.6667, 0.4272], ["Ga", 0.8333, 0.1667, 0.4272], ["N", 0.1667, 0.6667, 0.4153], ["N", 0.3333, 1.0, 0.4153], ["N", 0.1667, 0.1667, 0.4153], ["N", 0.3333, 0.5, 0.4153], ["N", 0.5, 0.8333, 0.4153], ["N", 0.5, 0.3333, 0.4153], ["N", 0.6667, 0.6667, 0.4153], ["N", 0.8333, 1.0, 0.4153], ["N", 0.6667, 0.1667, 0.4153], ["N", 0.8333, 0.5, 0.4153], ["N", 0.0, 0.8333, 0.4153], ["N", 1.0, 0.3333, 0.4153], ["Ga", 0.1667, 0.6667, 0.3787], ["Ga", 0.3333, 1.0, 0.3787], ["Ga", 0.1667, 0.1667, 0.3787], ["Ga", 0.3333, 0.5, 0.3787], ["Ga", 0.5, 0.8333, 0.3787], ["Ga", 0.5, 0.3333, 0.3787], ["Ga", 0.6667, 0.6667, 0.3787], ["Ga", 0.8333, 1.0, 0.3787], ["Ga", 0.6667, 0.1667, 0.3787], ["Ga", 0.8333, 0.5, 0.3787], ["Ga", 0.0, 0.8333, 0.3787], ["Ga", 1.0, 0.3333, 0.3787], ["N", 0.0, 0.5, 0.3667], ["N", 0.1667, 0.8333, 0.3667], ["N", 0.0, 0.0, 0.3667], ["N", 0.1667, 0.3333, 0.3667], ["N", 0.3333, 0.6667, 0.3667], ["N", 0.3333, 0.1667, 0.3667], ["N", 0.5, 0.5, 0.3667], ["N", 0.6667, 0.8333, 0.3667], ["N", 0.5, 0.0, 0.3667], ["N", 0.6667, 0.3333, 0.3667], ["N", 0.8333, 0.6667, 0.3667], ["N", 0.8333, 0.1667, 0.3667], ["Ga", 0.0, 0.5, 0.3302], ["Ga", 0.1667, 0.8333, 0.3302], ["Ga", 0.0, 0.0, 0.3302], ["Ga", 0.1667, 0.3333, 0.3302], ["Ga", 0.3333, 0.6667, 0.3302], ["Ga", 0.3333, 0.1667, 0.3302], ["Ga", 0.5, 0.5, 0.3302], ["Ga", 0.6667, 0.8333, 0.3302], ["Ga", 0.5, 0.0, 0.3302], ["Ga", 0.6667, 0.3333, 0.3302], ["Ga", 0.8333, 0.6667, 0.3302], ["Ga", 0.8333, 0.1667, 0.3302], ["N", 0.1667, 0.6667, 0.3182], ["N", 0.3333, 1.0, 0.3182], ["N", 0.1667, 0.1667, 0.3182], ["N", 0.3333, 0.5, 0.3182], ["N", 0.5, 0.8333, 0.3182], ["N", 0.5, 0.3333, 0.3182], ["N", 0.6667, 0.6667, 0.3182], ["N", 0.8333, 1.0, 0.3182], ["N", 0.6667, 0.1667, 0.3182], ["N", 0.8333, 0.5, 0.3182], ["N", 0.0, 0.8333, 0.3182], ["N", 1.0, 0.3333, 0.3182], ["H", 0.3333, 1.0, 0.2991], ["H", 0.1667, 0.1667, 0.2991], ["H", 0.3333, 0.5, 0.2991], ["H", 0.5, 0.8333, 0.2991], ["H", 0.6667, 0.6667, 0.2991], ["H", 0.6667, 0.1667, 0.2991], ["H", 0.8333, 0.5, 0.2991], ["H", 0.0, 0.8333, 0.2991], ["H", 1.0, 0.3333, 0.2991], ["Ga", 0.0001, 0.5074, 0.9995], ["Ga", 0.1829, 0.8372, 0.9993], ["Ga", 0.0121, 0.0003, 0.9949], ["Ga", 0.1578, 0.3407, 0.9978], ["Ga", 0.3364, 0.6659, 0.0078], ["Ga", 0.3359, 0.1752, 0.0011], ["Ga", 0.5044, 0.5004, 0.9975], ["Ga", 0.6636, 0.8347, 0.9964], ["Ga", 0.4709, 0.988, 0.0013], ["Ga", 0.6676, 0.3253, 0.0008], ["Ga", 0.8325, 0.6656, 0.0079], ["Ga", 0.8262, 0.1541, 0.9931], ["N", 0.1692, 0.6672, 0.0132], ["N", 0.3234, 0.0088, 0.0154], ["N", 0.166, 0.1751, 0.0102], ["N", 0.337, 0.4982, 0.0114], ["N", 0.5014, 0.836, 0.0124], ["N", 0.5053, 0.3384, 0.012], ["N", 0.6652, 0.6692, 0.0112], ["N", 0.8382, 0.9907, 0.0094], ["N", 0.6523, 0.1523, 0.0113], ["N", 0.8301, 0.4969, 0.0129], ["N", 0.0064, 0.8292, 0.0108], ["N", 0.9938, 0.3374, 0.0112], ["Ga", 0.1646, 0.6664, 0.0494], ["Ga", 0.3331, 0.0019, 0.0501], ["Ga", 0.1659, 0.1677, 0.0472], ["Ga", 0.3329, 0.4961, 0.0486], ["Ga", 0.5034, 0.8367, 0.0492], ["Ga", 0.5008, 0.3335, 0.0482], ["Ga", 0.6632, 0.6675, 0.0486], ["Ga", 0.8349, 0.9997, 0.0462], ["Ga", 0.666, 0.1639, 0.0475], ["Ga", 0.833, 0.4966, 0.0495], ["Ga", 0.0044, 0.8375, 0.0483], ["Ga", 0.9981, 0.3325, 0.0472], ["N", 0.0, 0.5, 0.0605], ["N", 0.1667, 0.8333, 0.0605], ["N", 0.0, 0.0, 0.0605], ["N", 0.1667, 0.3333, 0.0605], ["N", 0.3333, 0.6667, 0.0605], ["N", 0.3333, 0.1667, 0.0605], ["N", 0.5, 0.5, 0.0605], ["N", 0.6667, 0.8333, 0.0605], ["N", 0.5, 0.0, 0.0605], ["N", 0.6667, 0.3333, 0.0605], ["N", 0.8333, 0.6667, 0.0605], ["N", 0.8333, 0.1667, 0.0605], ["Ga", 0.0, 0.5, 0.0971], ["Ga", 0.1667, 0.8333, 0.0971], ["Ga", 0.0, 0.0, 0.0971], ["Ga", 0.1667, 0.3333, 0.0971], ["Ga", 0.3333, 0.6667, 0.0971], ["Ga", 0.3333, 0.1667, 0.0971], ["Ga", 0.5, 0.5, 0.0971], ["Ga", 0.6667, 0.8333, 0.0971], ["Ga", 0.5, 0.0, 0.0971], ["Ga", 0.6667, 0.3333, 0.0971], ["Ga", 0.8333, 0.6667, 0.0971], ["Ga", 0.8333, 0.1667, 0.0971], ["N", 0.1667, 0.6667, 0.109], ["N", 0.3333, 1.0, 0.109], ["N", 0.1667, 0.1667, 0.109], ["N", 0.3333, 0.5, 0.109], ["N", 0.5, 0.8333, 0.109], ["N", 0.5, 0.3333, 0.109], ["N", 0.6667, 0.6667, 0.109], ["N", 0.8333, 1.0, 0.109], ["N", 0.6667, 0.1667, 0.109], ["N", 0.8333, 0.5, 0.109], ["N", 0.0, 0.8333, 0.109], ["N", 1.0, 0.3333, 0.109], ["Ga", 0.1667, 0.6667, 0.1456], ["Ga", 0.3333, 1.0, 0.1456], ["Ga", 0.1667, 0.1667, 0.1456], ["Ga", 0.3333, 0.5, 0.1456], ["Ga", 0.5, 0.8333, 0.1456], ["Ga", 0.5, 0.3333, 0.1456], ["Ga", 0.6667, 0.6667, 0.1456], ["Ga", 0.8333, 1.0, 0.1456], ["Ga", 0.6667, 0.1667, 0.1456], ["Ga", 0.8333, 0.5, 0.1456], ["Ga", 0.0, 0.8333, 0.1456], ["Ga", 1.0, 0.3333, 0.1456], ["N", 0.0, 0.5, 0.1576], ["N", 0.1667, 0.8333, 0.1576], ["N", 0.0, 0.0, 0.1576], ["N", 0.1667, 0.3333, 0.1576], ["N", 0.3333, 0.6667, 0.1576], ["N", 0.3333, 0.1667, 0.1576], ["N", 0.5, 0.5, 0.1576], ["N", 0.6667, 0.8333, 0.1576], ["N", 0.5, 0.0, 0.1576], ["N", 0.6667, 0.3333, 0.1576], ["N", 0.8333, 0.6667, 0.1576], ["N", 0.8333, 0.1667, 0.1576], ["Ga", 0.0, 0.5, 0.1941], ["Ga", 0.1667, 0.8333, 0.1941], ["Ga", 0.0, 0.0, 0.1941], ["Ga", 0.1667, 0.3333, 0.1941], ["Ga", 0.3333, 0.6667, 0.1941], ["Ga", 0.3333, 0.1667, 0.1941], ["Ga", 0.5, 0.5, 0.1941], ["Ga", 0.6667, 0.8333, 0.1941], ["Ga", 0.5, 0.0, 0.1941], ["Ga", 0.6667, 0.3333, 0.1941], ["Ga", 0.8333, 0.6667, 0.1941], ["Ga", 0.8333, 0.1667, 0.1941], ["N", 0.1667, 0.6667, 0.2061], ["N", 0.3333, 1.0, 0.2061], ["N", 0.1667, 0.1667, 0.2061], ["N", 0.3333, 0.5, 0.2061], ["N", 0.5, 0.8333, 0.2061], ["N", 0.5, 0.3333, 0.2061], ["N", 0.6667, 0.6667, 0.2061], ["N", 0.8333, 1.0, 0.2061], ["N", 0.6667, 0.1667, 0.2061], ["N", 0.8333, 0.5, 0.2061], ["N", 0.0, 0.8333, 0.2061], ["N", 1.0, 0.3333, 0.2061], ["H", 0.3333, 1.0, 0.2251], ["H", 0.1667, 0.1667, 0.2251], ["H", 0.3333, 0.5, 0.2251], ["H", 0.5, 0.8333, 0.2251], ["H", 0.6667, 0.6667, 0.2251], ["H", 0.6667, 0.1667, 0.2251], ["H", 0.8333, 0.5, 0.2251], ["H", 0.0, 0.8333, 0.2251], ["H", 1.0, 0.3333, 0.2251], ["Ba", 0.0085, 0.9139, 0.7711], ["Ba", 0.5657, 0.3968, 0.7011], ["O", 0.6919, 0.0096, 0.5479], ["O", 0.7116, 0.4094, 0.8528], ["O", 0.1557, 0.3905, 0.9648], ["O", 0.0326, 0.1183, 0.6265], ["O", 0.8617, 0.0258, 0.8624], ["O", 0.9883, 0.0154, 0.5604], ["Ba", 0.9324, 0.1929, 0.5834], ["Ga", 0.2282, 0.2649, 0.7014], ["N", 0.5683, 0.6479, 0.8521], ["Ba", 0.2255, 0.7347, 0.7658], ["O", 0.4916, 0.2777, 0.8093], ["Ba", 0.5654, 0.0474, 0.9451], ["N", 0.4994, 0.7074, 0.847], ["N", 0.3235, 0.8922, 0.9714], ["Ba", 0.6211, 0.5528, 0.8089], ["O", 0.7407, 0.529, 0.7533], ["O", 0.0394, 0.381, 0.8402], ["Ga", 0.6635, 0.1823, 0.6811], ["N", 0.5184, 0.4927, 0.9622], ["Ba", 0.6522, 0.8538, 0.8901], ["Ba", 0.0057, 0.5893, 0.8344], ["Ba", 0.9123, 0.1433, 0.7192], ["O", 0.5477, 0.7593, 0.794], ["O", 0.7567, 0.0914, 0.7652], ["O", 0.0944, 0.0755, 0.6945], ["Ba", 0.4224, 0.1023, 0.8869], ["O", 0.3778, 0.8066, 0.7269], ["O", 0.6382, 0.313, 0.658], ["Ba", 0.2464, 0.5006, 0.8777], ["O", 0.5275, 0.297, 0.9196], ["O", 0.7872, 0.393, 0.7996], ["Ga", 0.5554, 0.1645, 0.6342], ["O", 0.6337, 0.1233, 0.83], ["O", 0.2598, 0.7072, 0.8143], ["O", 0.6271, 0.0638, 0.9012], ["O", 0.2471, 0.2736, 0.8849], ["Ba", 0.9805, 0.3054, 0.7915], ["Ba", 0.4742, 0.01, 0.5765], ["Ba", 0.9415, 0.7362, 0.9426], ["O", 0.2018, 0.8582, 0.562], ["N", 0.8377, 0.1995, 0.678], ["Ba", 0.6044, 0.6946, 0.5778], ["O", 0.574, 0.2564, 0.5565], ["Ba", 0.2834, 0.9888, 0.7189], ["O", 0.5836, 0.1839, 0.7118], ["O", 0.0064, 0.5691, 0.9668], ["O", 0.4365, 0.6115, 0.9166], ["O", 0.4115, 0.723, 0.5577], ["Ba", 0.614, 0.2023, 0.7603], ["Ba", 0.2101, 0.2464, 0.8351], ["O", 0.9992, 0.4913, 0.7613], ["Ba", 0.8695, 0.8314, 0.6807], ["Ba", 0.8385, 0.244, 0.8716], ["O", 0.3394, 0.2559, 0.7265], ["Ba", 0.3195, 0.2712, 0.7726], ["O", 0.3481, 0.4712, 0.8061], ["Ga", 0.8495, 0.6753, 0.7301], ["O", 0.2965, 0.0112, 0.7687], ["O", 0.7269, 0.6978, 0.9197], ["Ba", 0.9105, 0.5311, 0.6491], ["O", 0.8233, 0.5981, 0.6986], ["O", 0.6341, 0.7747, 0.6645], ["Ba", 0.9106, 0.3464, 0.9426], ["Ga", 0.2419, 0.9953, 0.9545], ["Ba", 0.7366, 0.977, 0.8187], ["O", 0.0046, 0.4252, 0.6177], ["Ba", 0.7526, 0.0143, 0.6413], ["O", 0.8107, 0.6583, 0.561], ["O", 0.9627, 0.4557, 0.56], ["O", 0.375, 0.1825, 0.9659], ["Ba", 0.9997, 0.841, 0.5879], ["O", 0.4208, 0.5093, 0.6044], ["Ba", 0.2507, 0.2852, 0.9348], ["O", 0.0816, 0.1424, 0.7929], ["O", 0.1662, 0.3464, 0.5606], ["Ga", 0.39, 0.6502, 0.8142], ["O", 0.1471, 0.6876, 0.6725], ["O", 0.9443, 0.6923, 0.7959], ["Ba", 0.6009, 0.8366, 0.7487], ["O", 0.6012, 0.8, 0.9628], ["Ba", 0.0883, 0.3385, 0.6531], ["Ba", 0.0458, 0.5451, 0.7107], ["Ga", 0.8759, 0.5375, 0.7754], ["O", 0.665, 0.1385, 0.611], ["O", 0.2355, 0.9651, 0.92], ["Ga", 0.5441, 0.3457, 0.9524], ["O", 0.0399, 0.7584, 0.7371], ["Ba", 0.2183, 0.0928, 0.6489], ["O", 0.8053, 0.6406, 0.6217], ["O", 0.3354, 0.333, 0.6721], ["Ga", 0.5743, 0.651, 0.9416], ["O", 0.2189, 0.0117, 0.8515], ["N", 0.0659, 0.9812, 0.962], ["Ba", 0.1945, 0.5661, 0.5845], ["O", 0.0737, 0.4734, 0.9077], ["O", 0.519, 0.033, 0.6605], ["O", 0.6811, 0.3193, 0.9659], ["O", 0.409, 0.1555, 0.6163], ["Ba", 0.7716, 0.4322, 0.5872], ["Ba", 0.4058, 0.7833, 0.6793], ["Ba", 0.2553, 0.6404, 0.9446], ["O", 0.1369, 0.3615, 0.7087], ["Ba", 0.5935, 0.4886, 0.8881], ["O", 0.8093, 0.8203, 0.7304], ["Ba", 0.3529, 0.9885, 0.8172], ["Ba", 0.3303, 0.2825, 0.5825], ["Ga", 0.6519, 0.2961, 0.8248], ["Ba", 0.5576, 0.5339, 0.6419], ["Ba", 0.0624, 0.0083, 0.8842]]}, "definitions": "The barrier for holes is the channel's valence edge less the insulator's, and that for electrons is the insulator's conduction edge less the channel's. By our own rule, the glass's valence edge passes over one filled level for every 20 anions, which in oxides usually puts it 0.2 to 0.7 eV under the highest, and with nitrogen can put it further. Its conduction edge passes over up to as many empty levels that are spread over fewer than ten atoms.", "run_times": ["r²SCAN and HSE06 on the channel's crystal (4 atoms): 11 s on 16 vCPUs (Intel Xeon).", "melt, quench and vibrations of the glass with PET-MAD, 6 runs (94 atoms): 1,491 to 1,587 s each on 4 vCPUs (AMD EPYC).", "r²SCAN relaxation of the glass in the DFT code, 6 runs (94 atoms): 520 to 1,796 s each on 16 vCPUs (Intel Xeon).", "levels of the glass in the DFT code, once with HSE06 and twice with dielectric-dependent PBE0, 6 runs (94 atoms): 467 to 1,024 s each on 16 vCPUs (Intel Xeon).", "melt and quench of the insulator on the channel with PET-MAD, 10 runs (279 atoms): 1,091 to 1,569 s each on 16 vCPUs (AMD EPYC).", "r²SCAN relaxation of the stack in the DFT code, 10 runs (369 atoms): 704 to 2,047 s each on 16 vCPUs (AMD EPYC, Intel Xeon)."]}